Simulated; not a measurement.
{"formula": "NaLiFe2Si4O12", "space_group": "C2", "property": "band gap", "method": {"name": "HSE06, without phonons or spin–orbit coupling", "program": "dft", "known_error": "In our tests on 44 magnetic insulators of 3d metals, HSE06 missed the measured gap, mostly an edge of absorption, by 0.7 eV on average, and was usually too wide."}, "notes": ["Whether the gap is direct is judged in the zone of the magnetic cell, which is twice as large as the crystal's primitive cell and folds its bands.", "Excitations within a partly filled d shell can absorb light far below this gap.", "The remaining notes are on the crystal's structure and ground state.", "r²SCAN+U can choose the wrong magnetic order, or give one to a crystal that really has none."], "values": {"band_gap_eV": 4.03, "gap_type": "direct", "least_direct_gap_eV": 4.03, "sizes_of_the_largest_moments_within_atomic_spheres_μB": {"Fe": 4.04, "O": 0.13}}, "structure": {"cell": {"a": 9.671, "b": 8.758, "c": 5.304, "beta": 108.78}, "sites": [["Na", "2a", 0, -0.0004, 0], ["Li", "2b", 0, 0.4528, 0.5], ["Fe", "2a", 0, 0.6033, 0], ["Fe", "2b", 0, 0.8068, 0.5], ["Si", "4c", 0.2051, 0.2935, 0.9982], ["Si", "4c", 0.2067, 0.1147, 0.5013], ["O", "4c", 0.1147, 0.62, 0.3946], ["O", "4c", 0.1167, 0.7851, 0.8936], ["O", "4c", 0.1335, 0.4595, 0.9232], ["O", "4c", 0.14, 0.9462, 0.4406], ["O", "4c", 0.1461, 0.195, 0.722], ["O", "4c", 0.1462, 0.2101, 0.2208]], "relaxed_in": "r²SCAN+U (U = 2.5 eV on Fe)", "starting_structure": "a calculated one from the Materials Project"}, "ground_state": {"method": "r²SCAN+U", "program": "dft", "energy_above_hull_meV_per_atom": 4, "band_gap_eV": 2.91, "magnetic_order": "antiferromagnetic"}, "run_times": {"this_property": ["HSE06 single point with band energies (40 atoms, 20 k-points, bands at 6 k-points, spin-polarised): 85 s on 16 vCPUs (AMD EPYC)."]}}